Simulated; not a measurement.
{"formula": "ZrMn6GaGe5", "space_group": "P-6m2", "property": "Bader charges", "method": {"name": "r²SCAN, with Bader's analysis of the density", "program": "our DFT code", "known_error": "In our tests on over 100 crystals, our DFT code's and VASP's mean charges of an element differed by 0.01 e in the median, and by about 0.3 e at most, in perchlorates, where our DFT code's match a calculation with all the electrons."}, "notes": ["Sites are numbered by element in the order of the structure's list, and are given only where an element's atoms differ by 0.05 e or more.", "A Bader charge is not an oxidation state: in a salt it's usually smaller, and in an alloy it also counts how the atoms share the space.", "Our own script averages the atoms' charges, and gives any maximum of the density on a bond between two like atoms of a non-metal or metalloid to those atoms.", "Electrons between the atoms, as in an electride, count as an atom's unless the density has a maximum there.", "The remaining notes are on the crystal's structure and ground state.", "r²SCAN can give a metal moments that are too large, or that the real one lacks, and can choose the wrong order."], "values": {"mean_charges_e": {"Zr": 1.55, "Mn": 0.23, "Ga": -0.53, "Ge": -0.48}, "charges_of_unlike_sites_e": {"Ge1": -0.27, "Ge2": -0.91, "Ge3": -0.27, "Ge4": -0.48}, "mean_basin_volumes_Å3": {"Zr": 14.3, "Mn": 11.6, "Ga": 15.7, "Ge": 17.0}}, "structure": {"cell": {"a": 5.114, "c": 8.154}, "sites": [["Zr", "1a", 0, 0, 0], ["Mn", "6n", 0.5002, 0.4998, 0.2515], ["Ga", "1c", "1/3", "2/3", 0], ["Ge", "1d", "1/3", "2/3", 0.5], ["Ge", "1e", "2/3", "1/3", 0], ["Ge", "1f", "2/3", "1/3", 0.5], ["Ge", "2g", 0, 0, 0.3384]], "relaxed_in": "r²SCAN", "starting_structure": "a calculated one, made by putting other elements into a structure from the Materials Project or the Crystallography Open Database and relaxing it with the learned potential PET-OMat"}, "ground_state": {"method": "r²SCAN", "program": "our DFT code", "energy_above_hull_meV_per_atom": 27, "magnetic_order": "antiferromagnetic"}, "notes_on_the_results": {"notes": ["The remaining notes are on the crystal's structure and ground state.", "Another structure of this formula, one built by analogy with a form of ScMn₆GaGe₅, in space group P-6m2 too but with its atoms arranged differently, lies 15 meV per atom below the crystal."]}, "run_times": {"this_property": ["Our DFT code, r²SCAN single point with Bader charges (26 atoms, 300 k-points, spin-polarised): 46 s on 16 vCPUs (AMD EPYC)."]}}